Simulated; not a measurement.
{"formula": "Na2Ca2(CO3)3", "space_group": "Amm2", "property": "orbital make-up of the electronic states", "method": {"name": "r²SCAN, with Löwdin's projections of the states", "program": "our DFT code", "known_error": "In our tests on 61 crystals, our DFT code and VASP agreed within 0.05 eV on a centre and 1 point on a share nine times in ten, but another choice of orbitals often changes a share by 10 to 60% of itself, and typically moves a centre by 0.1 eV, or by 0.3 for an early metal's d and 0.7 for a metal's p."}, "notes": ["Our DFT code projects the states on free atoms' orbitals, made orthogonal by Löwdin's method, and our own script averages over energy, so counts and shares are approximate.", "A shell's centre is the mean energy of the middle 80% of its filled states, over all its element's atoms, and its marks are the means around their 10% and 90% points. Its count includes its share of the bonds, so a formally empty shell has one too.", "What a shell has below the lowest energy that is counted, as in the 2s bands of N, O and F, is left out, so its count can be short.", "Energies are from the valence-band top, and states are counted down to −12 eV. A shell may have gaps between its marks, so its centre is a mean and needn't be a level. Weight in a distant band can pull a mark far out, and the centre too.", "The shares of the highest filled and the lowest empty state are means over any states that are degenerate with them. Those within 0.3 eV can differ, since a flatter band nearby can outweigh that state.", "The empty d shell of Ca is projected on for the shares, and not for the counts.", "The d shell of Ca is wide enough to take in part of the neighbours' states, so its weight in the filled states can be too high.", "The remaining notes are on the crystal's structure and ground state.", "The gap in r²SCAN is typically 20 to 30% too narrow, by our tests."], "caution": "Some of these results are doubtful; see the notes after them.", "values": {"filled_shells": {"C 2p": {"electrons_per_atom": 1.4, "centre_eV": -5.88, "lower_mark_eV": -6.5, "upper_mark_eV": -5.3}, "O 2p": {"electrons_per_atom": 4.9, "centre_eV": -3.06, "lower_mark_eV": -6.9, "upper_mark_eV": -0.7}}, "shares_within_0.3_eV_of_the_valence_band_top_percent": {"O 2p": 97, "Ca 3d": 2, "the rest": 1}, "shares_within_0.3_eV_of_the_conduction_band_bottom_percent": {"Ca 3d": 5, "C 2p": 3, "O 2p": 2, "the rest": 90}, "shares_of_the_highest_filled_state_percent": {"O 2p": 98, "Ca 3d": 1}, "shares_of_the_lowest_empty_state_percent": {"Ca 3d": 5, "C 2p": 1, "the rest": 94}}, "structure": {"cell": {"a": 4.945, "b": 11.005, "c": 7.072}, "sites": [["Na", "2a", 0, 0, 0], ["Na", "2b", 0.5, 0, 0.3114], ["Ca", "4d", 0, 0.2162, 0.3846], ["C", "2a", 0, 0, 0.6123], ["C", "4e", 0.5, 0.2051, 0.0576], ["O", "2a", 0, 0, 0.4273], ["O", "4d", 0, 0.1018, 0.6992], ["O", "4e", 0.5, 0.1957, 0.4636], ["O", "8f", 0.2735, 0.1547, 0.1023]], "relaxed_in": "r²SCAN", "starting_structure": "a measured one from the Crystallography Open Database"}, "ground_state": {"method": "r²SCAN", "program": "our DFT code", "energy_above_hull_meV_per_atom": 0, "magnetic_order": "none"}, "notes_on_the_results": {"notes": ["The rest of the states lies in shells that aren't named, such as most elements' outer s, or in no orbital, as between the atoms. At the conduction-band bottom it is so large that the named shells are a poor description. Most metals' empty p shells aren't projected on, so their neighbours' counts and shares take in part of that weight."]}, "run_times": {"this_property": ["Our DFT code, r²SCAN single point with density of states, 2 runs (16 atoms, 5×5×5 k-mesh, 1,100-point k-mesh for the density of states): 23 to 30 s each on 16 vCPUs (AMD EPYC).", "Of these, the runs added for the analysis of the shells (methods run: r²SCAN) used 8.0 vCPU-minutes.", "Of these, the runs added for the analysis of the band edges (methods run: r²SCAN) used 6.1 vCPU-minutes.", "A calculation may also rest on runs that weren't added for it."]}}